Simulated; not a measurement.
{"formula": "BaHgF4", "space_group": "C2/c", "property": "effective masses", "method": {"name": "r²SCAN without spin–orbit coupling or phonons, as the bare bands' conductivity masses, averaged over each edge's carriers at 300 K", "program": "The DFT code and BoltzTraP2 26.3.1", "known_error": "We have no test on bands as narrow as its holes', whose masses depend strongly on the functional, and whose real carriers often hop as small polarons, while in our tests the electrons' masses of 12 semiconductors were 8% off HSE06's."}, "notes": ["A carrier's mass is the harmonic mean over directions.", "The distance to the next band is the least at one k-point, among the states within 0.1 eV of the edge.", "Spin–orbit coupling on its heavy atoms can change the masses markedly.", "Coordinates of k are in the reciprocal axes of the conventional cell.", "The remaining notes are on the crystal's structure and ground state.", "The gap of a halide in r²SCAN is typically 25 to 35% too narrow, by our tests.", "With spin–orbit coupling a gap in r²SCAN is usually too narrow, so it needn't be nearer the real one than the gap without."], "structure": {"cell": {"a": 12.724, "b": 6.076, "c": 6.129, "beta": 114.15}, "sites": [["Ba", "4e", 0, 0.2335, 0.25], ["Hg", "4c", 0.25, 0.25, 0], ["F", "8f", 0.1155, 0.4375, 0.0257], ["F", "8f", 0.1393, 0.0327, 0.6444]], "relaxed_in": "r²SCAN", "starting_structure": "a calculated one from the Open Quantum Materials Database"}, "values": {"electron_mass_mₑ": 0.68, "electron_masses_by_direction_mₑ": {"at 10° from a": 0.62, "along b": 0.68, "at 10° from the normal to the ab plane": 0.76}, "electron_density_of_states_mass_mₑ": 0.67, "effective_density_of_conduction_states_at_300_K_per_cm3": 1.4e+19, "conduction_bottom_at": "Γ", "distance_to_the_next_conduction_band_eV": 1.77, "hole_mass_mₑ": 5.5, "hole_masses_by_direction_mₑ": {"along b": 4.4, "at 4° from [10−1]": 5.0, "at 24° from the normal to the ab plane": 8.3}, "hole_density_of_states_mass_mₑ": 8.3, "effective_density_of_valence_states_at_300_K_per_cm3": 6e+20, "valence_top_at": "near k = (0.75, 0, −0.15)", "distance_to_the_next_valence_band_eV": 0.03}, "ground_state": {"method": "r²SCAN", "program": "dft", "energy_above_hull_meV_per_atom": 26, "magnetic_order": "none"}, "run_times": {"this_property": ["r²SCAN single point with band energies, 2 runs (12 atoms, 48 k-points): 18 s (bands at 1 k-point) and 29 s (bands at 72 k-points) on 4 vCPUs (Intel Xeon).", "r²SCAN single point with band energies, 4 runs (12 atoms, 48 k-points): from 8 s to 34 s (both of those: bands at 320 k-points) on 16 vCPUs, summing to 84 s.", "BoltzTraP2, band interpolation and Boltzmann transport (12 atoms, 3 bands, 530 irreducible k-points): 7 s on 4 vCPUs (AMD EPYC).", "Together these used 26 vCPU-minutes."]}}